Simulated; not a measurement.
{"formula": "PbEu(OH)2Br2", "space_group": "Cm", "property": "magnetic ordering temperature, exchange couplings and magnons", "method": {"name": "r²SCAN+U (U = 5.4 eV on Eu) linear response, with a classical Monte Carlo", "program": "The DFT code and UppASD 6.0.2", "known_error": "It gave 0.5 to 2.9 times the measured one, and came within a quarter for none."}, "notes": ["These values belong to the calculated collinear order, which may well not be the real one, and another order would have others.", "The spins are turned slightly, with all the electrons free to relax, and the energy is mapped on E = −Σ J e·e over pairs of unit vectors, so a positive J favours parallel spins.", "The Curie–Weiss temperature is much rougher than an ordering temperature, and can have the wrong sign where couplings compete.", "A coupling's neighbours are the number of such pairs that an atom of its first site has, on average.", "With the same couplings, quantum spins S would have mean-field and Curie–Weiss temperatures (S + 1)/S times as large as these classical ones.", "The model leaves out the spins' dipolar energy, which matters where they order at a few kelvin.", "With a U the couplings and magnons may still be too strong. Classical spins order too low, which can hide that in the temperature.", "The values leave out spin–orbit coupling.", "The remaining notes are on the crystal's structure and ground state.", "r²SCAN can make the volume of a compound of divalent Eu 5% too small.", "r²SCAN puts europium's filled 4f states too high, so the real gap may be much wider than r²SCAN's.", "With spin–orbit coupling a gap in r²SCAN is usually too narrow, so it needn't be nearer the real one than the gap without.", "r²SCAN can choose the wrong magnetic order, or give one to a crystal that really has none."], "caution": "The crystal's structure or ground state is in some doubt; see the notes after the results.", "values": {"curie_temperature_K": 1.1, "mean_field_temperature_K": 1.6, "curie_weiss_temperature_K": 1.6, "model_keeps_the_order": true, "magnon_bandwidth_meV": 0.19, "spin_wave_stiffness_meV_Å2": 0.58, "exchange_stiffness_pJ_per_m": 0.01, "mean_spins_with_what_they_induce_μB": {"Eu": 7.0}, "chief_couplings": [{"pair": "Eu–Eu", "distance_Å": 4.06, "neighbours": 2, "J_meV": 0.12}, {"pair": "Eu–Eu", "distance_Å": 6.11, "neighbours": 4, "J_meV": 0.02}, {"pair": "Eu–Eu", "distance_Å": 7.21, "neighbours": 4, "J_meV": 0.02}]}, "structure": {"cell": {"a": 11.528, "b": 4.058, "c": 7.467, "beta": 118.53}, "sites": [["Pb", "2a", 0, 0, 0], ["Eu", "2a", 0.3469, 0, 0.4918], ["O", "2a", 0.3797, 0, 0.8469], ["O", "2a", 0.9731, 0, 0.6672], ["H", "2a", 0.0547, 0, 0.6601], ["H", "2a", 0.3071, 0, 0.8773], ["Br", "2a", 0.6197, 0, 0.4571], ["Br", "2a", 0.7632, 0, 0.1065]], "relaxed_in": "r²SCAN", "starting_structure": "a calculated one from the Open Quantum Materials Database"}, "ground_state": {"method": "r²SCAN", "program": "dft", "energy_above_hull_meV_per_atom": 0, "magnetic_order": "ferromagnetic", "kind_of_order_is_decided_in_this_method": false}, "notes_on_the_results": {"notes": ["Europium's couplings are weak, so they can be sensitive to the PAW data, to the U, and to the orbitals on which that acts, which here are orthogonalised pseudo-atomic ones.", "In this calculation it is an insulator.", "All of one atom's couplings add up to: Eu +0.42 meV. The model fades them out between 7 and 14 Å, and each sum is of the faded ones, though the chief couplings are given whole.", "In the model this order is stable against every small turn, so no spiral, canting or other order lies lower.", "The magnons are from linear spin-wave theory without anisotropy. Their stiffness is the geometric mean of three principal values that run from 0.42 to 0.75 meV Å².", "The response is on a k-mesh of 135 points, with a smearing of 0.05 eV.", "The remaining notes are on the crystal's structure and ground state.", "Going by its formulas, the lowest mixture of competing phases holds more trivalent Eu than the crystal does. r²SCAN binds that ion too weakly, and so puts the crystal too low against that mixture.", "The magnetic order is undecided, since the lowest states are too close to rank with confidence."]}, "run_times": {"this_property": ["r²SCAN+U single point (8 atoms, 108 k-points, spin-polarised, light settings): 17 s on 4 vCPUs (Intel Xeon).", "r²SCAN+U single point with exchange couplings (8 atoms, 135 k-points, spin-polarised): 13 min on 4 vCPUs (Intel Xeon).", "UppASD, classical Heisenberg Monte Carlo temperature scan with the model's ground state and spin waves (1 spin and 35 couplings per cell, supercells of some thousands of spins): 1.7 min on 2 vCPUs (AMD EPYC).", "Together these used 55 vCPU-minutes."]}}